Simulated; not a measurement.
{"formula": "Rb3Ni2PaO6", "space_group": "C2/m", "property": "Bader charges", "method": {"name": "r²SCAN+U (U = 2.4 eV on Ni), with Bader's analysis of the density", "program": "our DFT code", "known_error": "In our tests on over 100 crystals, our DFT code's and VASP's mean charges of an element differed by 0.01 e in the median, and by about 0.3 e at most, in perchlorates, where our DFT code's match a calculation with all the electrons."}, "notes": ["A Bader charge is not an oxidation state: in a salt it's usually smaller, and in an alloy it also counts how the atoms share the space.", "Our own script averages the atoms' charges, and gives any maximum of the density on a bond between two like atoms of a non-metal or metalloid to those atoms.", "The values leave out spin–orbit coupling.", "The remaining notes are on the crystal's structure and ground state.", "Few compounds of Pa have been made, so a missing competing phase is likelier than usual.", "In our tests on oxides of divalent Mn or Ni, the gap in r²SCAN with a U was mostly too narrow, by up to 1.8 eV.", "With spin–orbit coupling a gap in r²SCAN+U is usually too narrow, so it needn't be nearer the real one than the gap without.", "r²SCAN+U can choose the wrong magnetic order, or give one to a crystal that really has none."], "caution": "The crystal's structure or ground state is in some doubt; see the notes after the results.", "values": {"mean_charges_e": {"Rb": 0.82, "Ni": 1.28, "Pa": 2.86, "O": -1.31}, "mean_basin_volumes_Å3": {"Rb": 20.5, "Ni": 10.1, "Pa": 15.7, "O": 13.5}}, "structure": {"cell": {"a": 5.652, "b": 9.82, "c": 6.693, "beta": 106.15}, "sites": [["Rb", "2a", 0, 0, 0], ["Rb", "4g", 0, 0.3266, 0], ["Ni", "4h", 0, 0.1667, 0.5], ["Pa", "2d", 0, 0.5, 0.5], ["O", "4i", 0.2236, 0, 0.6751], ["O", "8j", 0.2256, 0.3325, 0.6727]], "relaxed_in": "r²SCAN+U (U = 2.4 eV on Ni)", "starting_structure": "a calculated one from the Alexandria database"}, "ground_state": {"method": "r²SCAN+U", "program": "our DFT code", "energy_above_hull_meV_per_atom": 130, "magnetic_order": "ferromagnetic", "kind_of_order_is_decided_in_this_method": false}, "notes_on_the_results": {"notes": ["The remaining notes are on the crystal's structure and ground state.", "The magnetic order is undecided, since the lowest states are too close to rank with confidence."]}, "run_times": {"this_property": ["Our DFT code, r²SCAN+U single point with Bader charges (12 atoms, 240 k-points, spin-polarised): 35 s on 16 vCPUs (Intel Xeon)."]}}